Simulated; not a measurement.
{"formula": "C12H34Cl2N2O2", "space_group": "P-1", "property": "refractive index and optical absorption", "method": {"name": "r²SCAN+rVV10 by independent particles, moved to HSE06's gap, without excitons, local fields, phonons or spin–orbit coupling", "program": "dft", "known_error": "In our tests on three crystals of molecules or rare-gas atoms the refractive index was 6 to 9% too high, partly because their relaxed cells are denser than the measured ones."}, "notes": ["The onsets rest on HSE06's gap, which is too narrow in such crystals, and leave out excitons, which lower a real edge and so take back much of that error, or reverse it. In our two tests, that gap lay 0.3 and 0.4 eV above the measured edge of absorption.", "The remaining notes are on the crystal's structure and ground state.", "In a crystal of molecules, the gap in r²SCAN+rVV10 was typically 35 to 45% narrower than by G₀W₀ in our tests."], "structure": {"cell": {"a": 7.274, "b": 8.013, "c": 8.255, "alpha": 94.21, "beta": 115.19, "gamma": 98.99}, "sites": [["C", "2i", 0.0926, 0.4968, 0.0884], ["C", "2i", 0.1931, 0.3462, 0.075], ["C", "2i", 0.3295, 0.7616, 0.5503], ["C", "2i", 0.3731, 0.3489, 0.2572], ["C", "2i", 0.3697, 0.7118, 0.8489], ["C", "2i", 0.3969, 0.0507, 0.182], ["H", "2i", 0.043, 0.4893, 0.1964], ["H", "2i", 0.0659, 0.1087, 0.3772], ["H", "2i", 0.087, 0.0637, 0.7137], ["H", "2i", 0.0785, 0.2263, 0.0354], ["H", "2i", 0.2086, 0.6166, 0.1285], ["H", "2i", 0.2437, 0.3563, 0.9682], ["H", "2i", 0.2273, 0.8488, 0.546], ["H", "2i", 0.2402, 0.6309, 0.5004], ["H", "2i", 0.257, 0.7922, 0.8324], ["H", "2i", 0.2976, 0.0423, 0.0378], ["H", "2i", 0.2994, 0.0179, 0.25], ["H", "2i", 0.2922, 0.5784, 0.7938], ["H", "2i", 0.3177, 0.312, 0.356], ["H", "2i", 0.414, 0.7971, 0.4719], ["H", "2i", 0.4733, 0.4763, 0.308], ["H", "2i", 0.4802, 0.7238, 0.9909], ["H", "2i", 0.5081, 0.9675, 0.2063], ["O", "2i", 0.0164, 0.9634, 0.7411], ["N", "2i", 0.4843, 0.7696, 0.7426], ["Cl", "2i", 0.2581, 0.2616, 0.6415]], "relaxed_in": "r²SCAN+rVV10", "starting_structure": "a measured one from the Crystallography Open Database"}, "values": {"refractive_index_at_long_wavelengths": 1.57, "electronic_permittivity": 2.47, "refractive_index_at_589_nm": 1.59, "refractive_index_at_589_nm_by_polarisation": {"at 26° from a": 1.58, "at 22° from c": 1.59, "at 45° from b": 1.59}, "birefringence_at_long_wavelengths": 0.015, "birefringence_at_589_nm": 0.015, "abbe_number": 63, "onset_of_direct_absorption_at_1_per_μm_eV": 7.16, "onset_above_band_gap_eV": 0.12, "onset_of_direct_absorption_at_10_per_μm_eV": 7.4, "direct_absorption_at_589_nm_per_μm": 0, "efficiency_of_an_ideal_solar_cell_0.5_μm_thick_by_direct_absorption_percent": 0.0}, "ground_state": {"method": "r²SCAN+rVV10", "program": "dft", "energy_above_hull_meV_per_atom": 93, "magnetic_order": "none"}, "notes_on_the_results": {"notes": ["Every transition is moved up by 0.97 eV, which makes the least direct gap 7.13 eV, as in HSE06. The band gap in HSE06 is 7.04 eV, and without phonons nothing is absorbed between the two.", "The transition across r²SCAN+rVV10's least direct gap, at Γ, is weak: its Kane energy 2|p|²/m is 0.80 eV, as a mean over polarisations. The first transition at that point whose mean Kane energy is 1 eV or more lies 0.25 eV higher.", "Some polarisation reaches 1 per μm at 7.13 eV, and at 7.32 eV all of them do, a spread of 0.19 eV. The first polarisation lies at 4° from b and the last nearly perpendicular to the ab plane, 86° apart.", "Up to 14 eV, the mean ε₂, smoothed by 0.1 eV, has a peak of 1.3 at 8.2 eV."]}, "run_times": {"this_property": ["HSE06 single point with band energies (52 atoms, 18 k-points, bands at 6 k-points): 17 s on 16 vCPUs (AMD EPYC).", "r²SCAN+rVV10 single point with independent-particle optics (52 atoms, 48 k-points, 178 bands, k·p interpolation between the k-points): 37 s on 16 vCPUs (AMD EPYC).", "r²SCAN+rVV10 single point with independent-particle optics (52 atoms, 48 k-points, 1 k-point for the optics, 84 empty bands): 32 s on 16 vCPUs (AMD EPYC).", "Together these used 23 vCPU-minutes."]}}